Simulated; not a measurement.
{"formula": "C8H10N2O4", "space_group": "P-1", "property": "relaxed structure and formation energy", "method": {"name": "r²SCAN+rVV10", "program": "dft", "known_error": "On molecular and organic crystals with hydrogen in our tests, none with a Hubbard U, it put 14 formation energies 0.1 eV per atom below their measured enthalpies, and made volumes 5% too small, on average. Its competing phases and elements may have used any of our builds. Put on one zero, their energies agreed within 0.13 meV per atom in nine of ten, but about one magnetic run in fifty ended in another state."}, "notes": ["The hull is built from a list of measured and predicted phases of these elements, in the same method. Most of those were relaxed by a learned potential and then loosely by DFT, which in a few left the potential's cell as it was.", "The formation energy leaves out zero-point energy, which matters with so much hydrogen, and in our tests those of compounds rich in N–H bonds lay 0.06 to 0.19 eV per atom below their measured enthalpies.", "The cohesive energy is relative to free atoms, and not to free molecules.", "An organic compound can lie far above the hull and still keep, since its bonds change only over high barriers.", "The groups are judged by their atoms' distances, and leave out bonds to metals.", "A label such as C1 counts that element's sites, in the structure's order.", "The formation energy is relative to graphite, H₂ molecules, O₂ molecules and N₂ molecules.", "In a crystal of molecules, the gap in r²SCAN+rVV10 was typically 35 to 45% narrower than by G₀W₀ in our tests."], "values": {"formation_energy_eV_per_atom": -0.425, "energy_above_hull_meV_per_atom": 181, "cohesive_energy_eV_per_atom": 4.84, "band_gap_eV": 3.25, "gap_is_direct": false, "least_direct_gap_eV": 3.32, "density_g_per_cm3": 1.61, "volume_Å3_per_atom": 8.5, "magnetic_order": "none", "covalent_groups_of_non_metals_per_formula_unit": {"C6H6N2O": 1, "C2H4O3": 1}, "dimensions_of_bonding": 0, "is_polar": false, "nearest_neighbours_Å": {"H–O": 0.98, "H–N": 1.02, "C–H": 1.08, "C–O": 1.22, "C–N": 1.32, "C–C": 1.38}, "neighbours": {"C1": "3 C (2 at 1.39 and 1 at 1.50 Å)", "C2 and C4": "1 H at 1.08 Å and 2 C at 1.38 to 1.39 Å (C–C–C 119°)", "C3 and C6": "1 H at 1.08 Å, 1 N at 1.33 to 1.34 Å and 1 C at 1.38 to 1.39 Å (N–C–C 122 to 123°)", "C5": "1 O at 1.25 Å, 1 N at 1.32 Å (O–C–N 122°) and 1 C at 1.50 Å", "C7": "2 H at 1.09 and 1.10 Å (107° apart), 1 O at 1.40 Å and 1 C at 1.51 Å (O–C–C 114°)", "C8": "2 O at 1.22 and 1.31 Å (124° apart) and 1 C at 1.51 Å", "H1 and H7": "1 N at 1.02 Å, facing 1 O at 1.88 to 1.90 Å (N–H···O 175 to 176°)", "H2, H3, H4, H5, H8 and H10": "1 C at 1.08 to 1.10 Å", "H6": "1 O at 0.98 Å, facing 1 O at 1.78 Å (O–H···O 170°)", "H9": "1 O at 1.06 Å, facing 1 N at 1.52 Å (O–H···N 174°)", "O1 and O4": "1 H at 0.98 to 1.06 Å and 1 C at 1.31 to 1.40 Å", "O2 and O3": "1 C at 1.22 to 1.25 Å", "N1": "2 H at 1.02 Å (117° apart) and 1 C at 1.32 Å", "N2": "2 C at 1.33 and 1.34 Å (119° apart)"}, "lowest_mixture_of_other_formulas": [{"formula": "(NH4)2CO3·H2O", "space_group": "Pnma", "share_of_atoms": 0.708, "formation_energy_eV_per_atom": -0.855, "structure_is_from": "OQMD"}, {"formula": "C", "share_of_atoms": 0.292}], "energy_above_that_mixture_meV_per_atom": 181}, "measured": ["Measured at 100 K: a = 3.726 Å, b = 10.559 Å, c = 10.988 Å, α = 84.17°, β = 87.92° and γ = 85.49° (Alvarez-Lorenzo et al., CrystEngComm, 2020; COD 7241103). The relaxed volume is 4.8% smaller. In the measured cell, the relaxed fractional coordinates put every atom but H within 0.04 Å of its measured place, and every H within 0.17 Å. A measured place of H is often rough, above all where it was found with X-rays, which hardly see H and put it too near the atom that it is bonded to.", "Measured: volume 8.93 Å³/atom (100 K, diffraction)."], "structure": {"cell": {"a": 3.639, "b": 10.482, "c": 10.792, "alpha": 84.45, "beta": 89.34, "gamma": 84.74}, "sites": [["C", "2i", 0.0591, 0.3472, 0.2634], ["C", "2i", 0.0691, 0.2136, 0.2748], ["C", "2i", 0.0771, 0.8482, 0.6192], ["C", "2i", 0.0974, 0.5866, 0.64], ["C", "2i", 0.2295, 0.4128, 0.15], ["C", "2i", 0.2304, 0.6565, 0.5363], ["C", "2i", 0.2878, 0.0999, 0.8754], ["C", "2i", 0.3694, 0.1718, 0.7513], ["H", "2i", 0.0348, 0.5981, 0.1881], ["H", "2i", 0.0807, 0.9519, 0.6086], ["H", "2i", 0.1172, 0.4826, 0.6441], ["H", "2i", 0.1487, 0.0153, 0.8572], ["H", "2i", 0.1901, 0.1591, 0.202], ["H", "2i", 0.2129, 0.2302, 0.9938], ["H", "2i", 0.3214, 0.5839, 0.0584], ["H", "2i", 0.3506, 0.6105, 0.4576], ["H", "2i", 0.3607, 0.8506, 0.4053], ["H", "2i", 0.4454, 0.9356, 0.0827], ["O", "2i", 0.0643, 0.1722, 0.9545], ["O", "2i", 0.2671, 0.285, 0.7216], ["O", "2i", 0.4102, 0.3459, 0.0768], ["O", "2i", 0.4324, 0.9022, 0.3207], ["N", "2i", 0.193, 0.5402, 0.1338], ["N", "2i", 0.2213, 0.7846, 0.526]], "relaxed_in": "r²SCAN+rVV10", "before_relaxation": {"source": "a measured one from the Crystallography Open Database", "space_group": "P-1", "cell": {"a": 3.726, "b": 10.559, "c": 10.988, "alpha": 84.17, "beta": 87.92, "gamma": 85.49}, "sites": [["C", "2i", 0.0576, 0.3473, 0.2636], ["C", "2i", 0.0673, 0.2153, 0.2756], ["C", "2i", 0.0786, 0.847, 0.619], ["C", "2i", 0.0992, 0.5872, 0.6415], ["C", "2i", 0.229, 0.4135, 0.1501], ["C", "2i", 0.234, 0.6574, 0.5388], ["C", "2i", 0.2881, 0.1021, 0.8755], ["C", "2i", 0.3673, 0.1732, 0.7518], ["H", "2i", 0.054, 0.5912, 0.1796], ["H", "2i", 0.078, 0.9374, 0.6095], ["H", "2i", 0.109, 0.4962, 0.6418], ["H", "2i", 0.17, 0.0249, 0.8599], ["H", "2i", 0.178, 0.1645, 0.2149], ["H", "2i", 0.19, 0.224, 0.9851], ["H", "2i", 0.309, 0.5744, 0.0663], ["H", "2i", 0.347, 0.6158, 0.4712], ["H", "2i", 0.378, 0.8544, 0.3926], ["H", "2i", 0.473, 0.926, 0.0915], ["O", "2i", 0.0639, 0.1734, 0.953], ["O", "2i", 0.2696, 0.284, 0.7224], ["O", "2i", 0.4045, 0.3471, 0.0781], ["O", "2i", 0.4398, 0.901, 0.3192], ["N", "2i", 0.1935, 0.5393, 0.1337], ["N", "2i", 0.2254, 0.7847, 0.5272]]}}, "notes_on_the_results": {"notes": ["DFT reaches this structure both by itself and after a learned potential has taken the relaxation's first steps. No distortion of lower symmetry was looked for, except any that an order of spins or orbitals brings, so the crystal may be unstable against one.", "The strongest bonds, judged by their lengths, form separate C₆H₆ON₂ and C₂H₄O₃ groups, and the shortest contact between those is H–N at 1.52 Å. Between atoms other than H it is O–N at 2.57 Å.", "Another structure of this formula, in space group Pbca, made of separate C₄H₅O₂N molecules, lies 42 meV per atom below the crystal. That structure has a formation energy of −0.467 eV per atom and 8.9 Å³ per atom, and is listed with 96 atoms in its primitive cell. On its own mesh of k-points, that structure's gap is 4.4 eV in r²SCAN+rVV10.", "No moments survive from a start with parallel spins.", "The band gap is indirect, from the zone-boundary point k = (0, 0, 0.5) to the zone-boundary point k = (0.5, 0.5, 0). The least direct gap lies at the zone-boundary point k = (0.5, 0, 0). Here k is in the reciprocal axes of the conventional cell."]}, "run_times": {"relaxation_and_ground_state": ["The learned potential PET-MAD, first guess at the structure, which DFT may not use (48 atoms): 50 s on 4 vCPUs (AMD EPYC).", "r²SCAN+rVV10 single point, 2 runs (48 atoms, 24 k-points, spin-polarised): 7 to 10 s each on 16 vCPUs (AMD EPYC).", "r²SCAN+rVV10 relaxation, 5 runs (48 atoms): from 9 s (16 k-points, 6 steps) to 19 s (16 k-points, 12 steps) on 16 vCPUs, summing to 69 s.", "r²SCAN+rVV10 single point with band energies, 3 runs (48 atoms, 28 k-points): from 12 s (bands at 81 k-points) to 19 s (bands at 30 k-points) on 16 vCPUs, summing to 45 s.", "Together these used 38 vCPU-minutes."]}}